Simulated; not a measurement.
{"step": "Ru(dmbd)(CO)3* → Ru(dmbd)(CO)2* + CO*", "covered_by": "O*, 12 in the cell, or 7.5 a nm²", "abbreviations": {"dmbd": "2,3-dimethylbutadiene, C6H10"}, "face": "Ru(0001)", "about": "Part of a network of reactions for the thermal atomic layer deposition of Ru on itself. The slab was cut from the crystal at rev-vdW-DF2's lattice (a = 2.711, c = 4.276 Å), and is 6.4 Å thick, with its lowest 50% of atoms held. In rev-vdW-DF2's tests of this slab with Cl, CO and an adatom, a finer k-mesh than the energies' moved an energy of adsorption by up to 0.01 eV (0.5%), a wider cell (where the site was the same) by 0.01 eV (0.6%), and more held layers by 0.07 eV (3.3%), where the percentages are of those energies' mean size.", "method": "Plane-wave PAW DFT in our DFT code. rev-vdW-DF2 made the structures and vibrations, from starts that learned potentials proposed, and r²SCAN+rVV10, optB88-vdW and RPBE are single points on those structures. optB88-vdW is close kin to rev-vdW-DF2, so their agreement shows little. RPBE has no dispersion, so it binds large fragments too weakly, to the slab and to each other. A star marks what is adsorbed. Energies are electronic, with no zero-point energy unless they say so. PET-MAD ran with D3 dispersion. The slab is Ru100, with its lowest 50 atoms held, in a cell of 1.59 nm² by 25 Å, with a dipole correction. Its k-mesh is 2×2 shifted for structures and 3×3 shifted for energies, which are extrapolated from a Gaussian smearing of 0.2 eV. Each energy had a search for lower electronic states. rev-vdW-DF2's also tested for a magnet, and the other methods have spin only where it found one. In a bond or a structure the slab's atoms are marked (s) and the layer's (l), and z is from the slab's highest atom under the layer alone. Atoms count as bonded within 1.22 times the sum of their covalent radii plus 0.1 Å, and hollows of different stacking aren't told apart. Wavenumbers are with the slab held still, so by the reduced mass the stretch of a bond to one of its atoms is too low, by up to about half where that atom is much the lighter. The layer is held still too, so the stretch of a heavy atom's bond to one of its light atoms can be several times too low. The layer's copies are spectators, and whatever the equation names is added to them. Every structure has that same count, which stay whole on the slab but are arranged anew, and its energy is taken against the layer alone, as its own search arranged it, which needn't be the lowest way. What is added can squeeze the spectators into the rest of a small cell, which can cost more than on a wide face at this coverage. Only a metal atom that is added, bare or in a complex, may bond to spectators, and not if one of its ligands is their like. Any other bond to one counts as another species, and so as another step. Whether such a layer would form, or last at a process's temperature, isn't tested here. Each reactant and product is at its lowest found, in a cell of its own with the whole layer. But Ru(dmbd)(CO)3* was sought by landing the free molecule, so a lower form may lie behind a barrier. A path may pass through such a form, and the values still count from the given one.", "the_layer_alone_in_rev-vdW-DF2": {"copies_by_their_bonds": {"O to 3 Ru": 12}}, "search": "The learned potential PET-MAD began 18 scans and 40 guesses with the bonds half made, tried tops in 80 further arrangements of the spectators, and refined the lowest. DFT tried 2 of its lowest paths, and a lower one may exist. Moves between sites, of the spectators too, are taken to be faster than the step.", "known_errors": ["Against 15 barriers of small molecules on Ru, Rh, Ir and NiAl, derived from measurements (three are those of functionals that match molecular beams, one of them RPBE), the mean absolute error was 0.41 eV (46% of the mean size) in rev-vdW-DF2, 0.50 (55%) in r²SCAN+rVV10, 0.35 (39%) in optB88-vdW and 0.16 (18%) in RPBE. On average rev-vdW-DF2 put the 7 from the gas 0.56 eV (77%) too low, the 5 splittings on the surface 0.29 eV (31%) too low and the 3 recombinations 0.28 eV (22%) too high. In rev-vdW-DF2, 29 differences between them of over 0.2 eV (0.87 on average) were 58% off, and 86% had the right sign. So rev-vdW-DF2 missed our pass mark (0.2 eV and 25%, with differences under 50% off and 85% right in sign). RPBE met it. Trends between faces are barely tested. No measured case had a halogen, a precursor or a large ligand, or was on Mo or a silicide.", "In all 26 whole reactions that were checked against tabulated enthalpies (of metal halides, carbonyls and RuO₄), all four methods put the way from the gaseous precursor to the film too far uphill, by a mean 1.6 to 1.9 eV a molecule (47% to 57% of the mean size). Their spread doesn't show this error, and how it's shared among the steps is unknown.", "That check is of clean faces. Among spectators only two values were checked, water's binding among O on Ru and CO's barrier to burning among O on Rh (with 0.44 of a layer, against the measured 0.5), and the mean absolute error was 0.18 eV (20% of the mean size) in rev-vdW-DF2, 0.33 (37%) in r²SCAN+rVV10, 0.18 (21%) in optB88-vdW and 0.27 (30%) in RPBE. These are too few for a pass.", "A lower arrangement may exist. A fragment that is no step's reactant has seldom had such a start.", "Of 161 random states and tops on covered faces, a search twice as long from another seed found one lower by over 0.1 eV for 29 (18%), by 1.12 eV at most, and only a higher one for 25. It found one for 1 of the 2 that had none.", "In 14 random cases with no spin in the narrower cells, VASP's r²SCAN+rVV10 gave the saddles' heights over their two ends within 0.008 eV of this program's on average (1.0% of their mean size), and 0.04 eV at worst."], "outcome": "The top is a saddle that was converged on DFT's forces, with a negative curvature along its mode. DFT relaxations from its two sides gave the structures before and after it. Those could stop at 0.05 eV/Å, so either may be a shelf and no true minimum.", "top_above_the_reactants_eV": {"covered": {"rev-vdW-DF2": 0.3, "r²SCAN+rVV10": 0.32, "optB88-vdW": 0.25, "RPBE": 0.12, "range": "0.20 eV, 81% of their mean size (0.07 eV without RPBE)"}, "clean": {"rev-vdW-DF2": 0.2, "r²SCAN+rVV10": 0.17, "optB88-vdW": 0.27, "RPBE": -0.03}}, "top_above_the_free_molecule_eV": {"covered": {"rev-vdW-DF2": -2.15, "r²SCAN+rVV10": -2.66, "optB88-vdW": -2.07, "RPBE": 0.82, "range": "3.48 eV, 181% of their mean size (0.59 eV without RPBE)", "signs": "differ, but only by RPBE's"}, "clean": {"rev-vdW-DF2": -3.56, "r²SCAN+rVV10": -4.22, "optB88-vdW": -3.36, "RPBE": -0.95}}, "rise_of_the_top_from_the_clean_face_eV": {"rev-vdW-DF2": 1.41, "r²SCAN+rVV10": 1.56, "optB88-vdW": 1.29, "RPBE": 1.77, "range": "0.48 eV, 32% of their mean size (0.27 eV without RPBE)", "signs": "agree"}, "entrance": "PET-MAD pressed the molecule through the layer onto the slab and lifted it off in several ways, and DFT relaxed only the highest point of the lowest one or two, with the height of its centre held and springs that keep its bonds from stretching far, which can raise it. A point whose layer then moved by over 0.8 Å is passed over, so the easiest way in may be lower. It lay 2.3 Å from the slab, and at -0.60 eV against the free molecule in rev-vdW-DF2. So no clear barrier over the gas was seen, but the potential may hide one further in.", "rates": {"about": "By transition-state theory, at kT/h over the highest in free energy of the top and the two sides, with no tunnelling, diffusion or count of equivalent paths. Where two fragments meet, a constant is per site, and is to be multiplied by both coverages. The adsorbate's atoms vibrate harmonically on a rigid slab, with imaginary modes and those under 50 cm⁻¹ raised to that, which understates the entropy of what is loosely bound. They leave out the layer's own vibrations and the entropy of its arrangements. The products apart have no energy here, so no rise to them is counted.", "°C": [200, 300, 400], "forward": {"rev-vdW-DF2_zero_point_change_to_the_top_eV": -0.03, "rev-vdW-DF2_prefactor_over_the_top_at_300_°C_per_s": "3.3e+13", "log10_rate_constant_per_s": {"rev-vdW-DF2": [10.6, 11.1, 11.5], "r²SCAN+rVV10": [10.4, 11.0, 11.4], "optB88-vdW": [11.0, 11.5, 11.9], "RPBE": [12.4, 12.7, 12.8], "range": [2.0, 1.7, 1.4], "range_without_RPBE": [0.6, 0.5, 0.5]}}, "from_the_gas": {"about": "Of an ideal gas that is trapped at every collision, and then either leaves or takes this step, on 15 sites a nm². It assumes a free way to where the path begins, which may be a ready hole in the layer, so the real chance may be orders of magnitude lower.", "collisions_per_site_and_s_at_10_Pa": [4900.0, 4500.0, 4100.0], "log10_chance_per_collision_if_the_way_in_is_free": {"rev-vdW-DF2": [0.0, 0.0, 0.0], "r²SCAN+rVV10": [0.0, 0.0, 0.0], "optB88-vdW": [0.0, 0.0, 0.0], "RPBE": [-16.6, -15.0, -13.9], "range": [16.6, 15.0, 13.9], "range_without_RPBE": [0.0, 0.0, 0.0]}}}, "in_rev-vdW-DF2": {"apart": {"Ru(dmbd)(CO)3*": "Ru to 3 Ru; C to 1 Ru (×2); C to 3 Ru; C to 2 Ru; O to 1 Ru"}, "along_the_path": {"before": {"eV_against_the_top_on_the_structures_mesh": -0.29, "parting_Ru1–O19_Å": 2.27, "bonded": "Ru to 3 Ru; C to 1 Ru (×2); C to 3 Ru; C to 2 Ru; O to 1 Ru"}, "top": {"eV_against_the_top_on_the_structures_mesh": 0.0, "parting_Ru1–O19_Å": 3.25, "bonded": "Ru to 3 Ru; C to 1 Ru (×2); C to 2 Ru (×2); O to 1 Ru"}, "after": {"eV_against_the_top_on_the_structures_mesh": -0.24, "parting_Ru1–O19_Å": 4.23, "bonded": "Ru to 3 Ru; C to 1 Ru; C to 3 Ru; C to 2 Ru; O to 1 Ru"}}, "at_the_top": {"bonds_to_the_slab_Å": {"Ru1–Ru(s)": [2.64, 2.69, 2.77], "C11–Ru(s)": [2.28], "C18–Ru(s)": [2.02, 2.07], "C20–Ru(s)": [2.03, 2.42], "O21–Ru(s)": [2.27], "C22–Ru(s)": [2.25]}, "own_bonds_Å": {"Ru1–C2": 2.21, "Ru1–C5": 2.2, "C2–C5": 1.42, "C5–C6": 1.5, "Ru1–C10": 2.29, "C5–C10": 1.45, "C10–C11": 1.46, "C10–C14": 1.51, "C18–O19": 1.18, "Ru1–C20": 1.93, "C20–O21": 1.23, "Ru1–C22": 1.98, "C22–O23": 1.17}, "bader_charge_e": -0.55, "bader_charges_e": {"Ru1": 0.58, "C2": -0.14, "C5": -0.06, "C6": 0.03, "C10": -0.1, "C11": -0.17, "C14": 0.01, "C18": 0.71, "O19": -1.08, "C20": 0.58, "O21": -1.07, "C22": 0.81, "O23": -1.06}, "work_function_eV": {"the_layer_alone": 6.06, "with_it": 5.44}, "wavenumbers_cm-1": "68i 69 72 81 92 103 122 132 147 165 175 194 203 208 224 277 281 327 332 340 365 373 381 416 424 429 430 453 465 469 497 559 575 647 711 721 864 907 944 961 975 1005 1012 1023 1171 1212 1312 1351 1366 1369 1399 1421 1429 1438 1449 1470 1518 1764 1872 2921 2942 2985 3009 3035 3041 3049 3076 3085 3128", "to_the_nearest_spectators_Å": ["H17–O(l) 2.26", "H13–O(l) 2.27", "H7–O(l) 2.41"], "structure_Å": "Ru1 0.00 0.00 2.12; C2 -0.20 0.00 4.31; H3 -0.90 0.70 4.76; H4 0.84 0.12 4.64; C5 -0.69 -1.23 3.80; C6 -2.15 -1.58 3.93; H7 -2.59 -1.99 3.02; H8 -2.74 -0.70 4.23; H9 -2.26 -2.34 4.72; C10 0.24 -2.06 3.08; C11 -0.20 -3.18 2.24; H12 0.46 -4.05 2.35; H13 -1.25 -3.47 2.39; C14 1.69 -2.12 3.51; H15 1.75 -2.90 4.30; H16 2.09 -1.20 3.93; H17 2.35 -2.45 2.70; C18 3.26 0.58 1.52; O19 3.15 0.59 2.70; C20 -1.82 0.40 1.63; O21 -2.72 1.12 2.07; C22 0.18 1.97 2.19; O23 0.27 2.88 2.92; Ru(s) 1.24 -0.58 -0.14; Ru(s) -0.06 1.75 -0.04; Ru(s) -1.42 -0.58 -0.10; Ru(s) -0.09 -2.90 -0.01; Ru(s) 3.95 -0.51 -0.03; Ru(s) 2.65 1.84 0.00; Ru(s) -2.80 1.76 -0.11; O(l) 3.95 -2.14 1.15; O(l) -2.85 -4.50 1.16; O(l) -4.12 -2.14 1.15"}}, "notes": ["Where a top lies below the reactants or the products, the barrier is only the rise to the higher of those.", "In RPBE the reactant lies above the free molecule at this structure, so barriers and rates from that state mean little there."], "doubts": ["Some of these results are doubtful; see the notes after them."], "notes_on_the_results": {"doubts": ["Ru(dmbd)(CO)3* has a ligand that touches its Ru only by another atom than the usual C, which is 2.63 Å away.", "In rev-vdW-DF2 2 of 7 starts of Ru(dmbd)(CO)3* didn't stay as they were. The lowest of those became Ru(dmbd)(CO)2* + CO*, 0.21 eV below the given state, which may be short-lived.", "Ru(dmbd)(CO)3* on the clean face has a ligand that touches its Ru only by another atom than the usual C, which is 2.70 Å away.", "In rev-vdW-DF2 1 of 4 starts of Ru(dmbd)(CO)3* on the clean face didn't stay as they were. The lowest of those became Ru(dmbd)(CO)2* + CO*, 0.15 eV above the given state, which may be short-lived."]}, "run_times": ["a search for a fragment's layers with the learned potential PET-MAD (137 atoms): 3,325 s on 16 vCPUs (AMD EPYC).", "anneals by molecular dynamics, and relaxations with a learned potential, and not DFT (112 atoms): 113 s on one shared H100.", "relaxations with a learned potential, and not DFT (112 atoms): 1 s on one shared H100.", "rev-vdW-DF2 relaxation of a slab in our DFT code, 4 runs (112 atoms): 83 to 99 s each on 16 vCPUs (AMD EPYC).", "rev-vdW-DF2 single point on a slab in our DFT code, with a search for lower electronic states, 4 runs (112 to 135 atoms): 46 to 923 s each on 16 vCPUs (AMD EPYC).", "a search for a fragment's poses with the learned potential PET-MAD (123 atoms): 978 s on 16 vCPUs (AMD EPYC).", "a search for a step's saddles with the learned potential PET-MAD, 2 runs (123 to 135 atoms): 1,497 to 2,630 s each on 16 vCPUs (AMD EPYC).", "a search for a fragment's poses among spectators with the learned potential PET-MAD (135 atoms): 970 s on 16 vCPUs (AMD EPYC).", "rev-vdW-DF2 search for a saddle and its ends in our DFT code, with the learned potential PET-MAD choosing the steps (135 atoms): 1,356 s on 16 vCPUs (AMD EPYC).", "r²SCAN+rVV10 single point on a slab in our DFT code, with a search for lower electronic states, 2 runs (112 to 135 atoms): 355 to 363 s each on 16 vCPUs (AMD EPYC).", "optB88-vdW single point on a slab in our DFT code, with a search for lower electronic states, 2 runs (112 to 135 atoms): 110 to 111 s each on 16 vCPUs (AMD EPYC).", "RPBE single point on a slab in our DFT code, with a search for lower electronic states, 2 runs (112 to 135 atoms): 75 to 138 s each on 16 vCPUs (AMD EPYC).", "rev-vdW-DF2 force constants of an adsorbate by finite differences in our DFT code, 4 runs (135 atoms): 980 to 1,608 s each on 16 vCPUs (AMD EPYC)."]}